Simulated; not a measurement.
{"formula": "VSb2F8", "space_group": "C2/c", "property": "Mössbauer parameters", "of": {"nucleus": "121Sb"}, "method": {"name": "r²SCAN", "program": "dft", "known_error": "In our tests its isomer shifts missed 16 measured ones by 0.5 mm/s on average, and its quadrupole couplings missed 83 measured ones of various elements, three of them Sb's, by 10% in the median."}, "notes": ["The parameters are for atoms at rest. Velocities are for the γ ray of 37.13 keV. They are calculated without the U, on the structure and in the magnetic order that r²SCAN+U gave. The coupling is eQVzz, for the ground level's tabulated quadrupole moment Q of −543 mb (Stone, IAEA, INDC(NDS)-0833, 2021).", "The hyperfine field rests on the calculated magnetic order, leaves out its orbital and dipolar parts, and isn't given as a value. At Sb in Pd₂MnSb it was 15% too large (Phys. Rev. C 13, OSTI 7362589).", "The isomer shift is against InSb, from the density at the nucleus by a straight line that is fitted to the measured shifts of 16 sites. In our tests that line put InSb itself at +0.47 mm/s, and not at zero. How well it ranks similar crystals hasn't been tested.", "Spin–orbit coupling is left out, which can move the gradients at and beside Sb. In our tests it moved some heavy elements' by next to nothing, and Bi's in Bi₂Se₃ by over half.", "The gradients are those of the magnetic state, whose order, uneven filling of the orbitals or slight distortion can give a site a gradient or an asymmetry that the structure's symmetry forbids.", "The remaining notes are on the crystal's structure and ground state.", "In our tests on five chlorides and bromides, the gap in r²SCAN with a U was up to 1.5 eV too narrow. We have tested no fluoride, whose gap may be several eV too narrow.", "r²SCAN+U can choose the wrong magnetic order, or give one to a crystal that really has none."], "caution": "The crystal's structure or ground state is in some doubt; see the notes after the results.", "values": {"sites": {"Sb": {"isomer_shift_mm_per_s": -5.69, "quadrupole_coupling_mm_per_s": 15.84, "Vzz_1e21_V_per_m2": -36.1, "asymmetry": 0.04, "Vzz_axis": "at 33° to its shortest bond (to F)", "contact_hyperfine_field_T": null}}}, "structure": {"cell": {"a": 11.784, "b": 8.091, "c": 10.721, "beta": 129.26}, "sites": [["V", "4e", 0, 0.0818, 0.25], ["Sb", "8f", 0.1669, 0.2112, 0.646], ["F", "8f", 0.0164, 0.0947, 0.9002], ["F", "8f", 0.0192, 0.2536, 0.4113], ["F", "8f", 0.1071, 0.393, 0.7032], ["F", "8f", 0.2238, 0.1007, 0.3803]], "relaxed_in": "r²SCAN+U (U = 1 eV on V)", "starting_structure": "a calculated one from the Alexandria database"}, "ground_state": {"method": "r²SCAN+U", "program": "dft", "energy_above_hull_meV_per_atom": 107, "magnetic_order": "ferromagnetic", "kind_of_order_is_decided_in_this_method": false}, "notes_on_the_results": {"notes": ["At Sb the calculation gives a contact hyperfine field of +0.2 T, counted as positive along the crystal's net spin moment.", "By Löwdin's projections, Sb's valence shell holds 1.78 s and 1.48 p electrons, of which the p orbital along the axis of Vzz holds 0.65 electrons, and the two across it 0.41 each on average. These counts move charge from anions to cations, so they compare only between sites with like neighbours, and to about 0.03 electron. In our tests such counts followed large changes of a gradient, but not always those of about 10%. In a few test crystals an s electron was worth about −19 mm/s of shift, and a p electron +1.", "The remaining notes are on the crystal's structure and ground state.", "The crystal's relaxation moved far from the starting structure.", "The magnetic order is undecided, since the lowest states are too close to rank with confidence."]}, "run_times": {"this_property": ["r²SCAN single point, 2 runs (22 atoms, spin-polarised): 10 s (36 k-points) and 19 s (120 k-points) on 16 vCPUs.", "r²SCAN single point with electric field gradients (22 atoms, 120 k-points, spin-polarised): 34 s on 16 vCPUs (AMD EPYC).", "r²SCAN single point (22 atoms, 120 k-points, spin-polarised): 45 s on 16 vCPUs (AMD EPYC).", "Together these used 29 vCPU-minutes."]}}